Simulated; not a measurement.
{"formula": "NbCrP", "space_group": "Pnma", "property": "magnetic ground state among collinear orders", "method": {"name": "r²SCAN", "program": "dft", "known_error": "On metals of V to Ni other than oxides and halides in our tests, it told rightly whether a magnet has a net moment or is an antiferromagnet in 82 of 96, made strong magnets' net moments 14% too large on average, and gave moments to 13 of 22 that have no magnetic order."}, "notes": ["The moments are spins alone, and a site's is that within a sphere whose radius is about 0.4 of its atom's shortest bond.", "Moments that are too large can reverse the polarisation's sign, as they do in iron.", "In our tests r²SCAN made most magnetic metals' net moments too large, a few by over half. A weak moment can be several times too large, and even a large one may not be real."], "caution": "Some of these results are doubtful; see the notes after them.", "values": {"magnetic_order": "ferromagnetic", "kind_of_order_is_decided_in_this_method": true, "net_moment_μB_per_formula_unit": 1.87, "magnetisation_T": 0.53, "site_moments_μB": {"Nb": -0.08, "Cr": 1.78, "P": -0.03}, "spin_polarisation_at_fermi_level_percent": -3, "list_of_orders": [{"order": "parallel spins", "energy_meV_per_magnetic_atom": 0}, {"order": "spins opposed in none of the Cr–Cr pairs at 2.68 Å and half at 4.19 Å", "energy_meV_per_magnetic_atom": 50}, {"order": "spins opposed in all of the Cr–Cr pairs at 2.68 Å and half at 4.19 Å", "energy_meV_per_magnetic_atom": 50}, {"order": "spins opposed in none of the Cr–Cr pairs at 2.68 Å and all at 4.19 Å", "energy_meV_per_magnetic_atom": 66}]}, "structure": {"cell": {"a": 6.272, "b": 3.529, "c": 7.395}, "sites": [["Nb", "4c", 0.0303, 0.25, 0.1733], ["Cr", "4c", 0.1429, 0.25, 0.5619], ["P", "4c", 0.2692, 0.25, 0.8703]], "relaxed_in": "r²SCAN", "starting_structure": "a calculated one from the Materials Project"}, "ground_state": {"method": "r²SCAN", "program": "dft", "energy_above_hull_meV_per_atom": 0}, "notes_on_the_results": {"notes": ["By their coarse meshes of k-points, the list's energies can be several meV off.", "The polarisation is averaged over about 0.1 eV, and is negative since it favours the minority spin.", "This is the lowest state found from 19 collinear starts. The list's distances and energies, per Cr, are from rougher runs with fewer k-points, on the structure relaxed from parallel spins. With the two compared states relaxed and with the full k-points, the best other state lies 37 meV per Cr higher. The list leaves out further states, from +67 up."]}}